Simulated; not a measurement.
{"formula": "YSc3Se6", "space_group": "P2_1/m", "property": "point defect", "of": {"defect": "Br on Se's site", "site": ["Se", "2e", 0.4534, 0.25, 0.113]}, "method": {"name": "HSE06 supercell at one k-point, with the atoms held where r²SCAN left them after a search in PBEsol, and corrected for its size", "program": "VASP 6.6.1, with our DFT code for the band gap and the permittivities, and pydefect 0.10.1 for the correction"}, "notes": ["Only the nearest neighbours are listed, so longer bonds may be left out.", "A shallow level's depth isn't the hybrid's own, since the model takes its mass and permittivity from the study in r²SCAN."], "caution": "Some of these results are doubtful; see the notes after them.", "structure": {"cell": {"a": 11.561, "b": 3.909, "c": 11.381, "beta": 112.37}, "sites": [["Y", "2e", 0.0491, 0.25, 0.2056], ["Sc", "2e", 0.1662, 0.25, 0.5957], ["Sc", "2e", 0.437, 0.25, 0.338], ["Sc", "2e", 0.7058, 0.25, 0.9802], ["Se", "2e", 0.1064, 0.25, 0.9684], ["Se", "2e", 0.3923, 0.25, 0.5616], ["Se", "2e", 0.4534, 0.25, 0.113], ["Se", "2e", 0.7418, 0.25, 0.757], ["Se", "2e", 0.7911, 0.25, 0.2385], ["Se", "2e", 0.9264, 0.25, 0.5878]], "relaxed_in": "r²SCAN", "starting_structure": "a calculated one from the Alexandria database"}, "values": {"host_band_gap_eV": 1.17, "stable_charges": [1, 0], "transition_levels": [{"charges": "+1/0", "above_valence_band_eV": 1.14, "below_conduction_band_eV": 0.03, "kind": "shallow donor"}]}, "ground_state": {"method": "r²SCAN", "program": "our DFT code", "energy_above_hull_meV_per_atom": 38, "magnetic_order": "none"}, "notes_on_the_results": {"notes": ["Charges from +1 to −1 were calculated, in a supercell of 60 atoms whose images lie 11.4 Å apart. There, at one mean-value k-point, away from Γ, VASP relaxed twelve defect structures with PBEsol, and then, with r²SCAN, the best at each charge that the defect held. A relaxation stops, often at its first step in the second functional, once it is predicted to gain under 4 meV more in the first or 8 meV in the second, and that gain is counted. One that runs out of steps may have up to 50 meV left. The size correction (after Kumagai and Oba) uses a static permittivity of 18 to 22 by axis. Of three sites it is on the one that is lowest at a charge of +1, by 0.47 and 0.75 eV in PBEsol. Its other charges were started only there, and on another site its levels may differ. Of the six sites that Se has, only three were calculated.", "VASP then ran HSE06 on two of the defect's structures and on the perfect cell, with the atoms held. Those are the states that were stable in r²SCAN or might become so, and the hybrid hasn't tested any other charge. The valence-band top is the perfect cell's highest level, moved by r²SCAN's step from its k-point to the true top, and the gap of 1.2 eV is HSE06's by our DFT code.", "As the Fermi level rises through the gap, the defect's charge goes from +1 to 0. (+1/0) is shallow: no deeper state of its electron was found, and a hydrogen-like model with a calculated band mass of 0.8 free-electron masses binds it by roughly 0.028 eV. No negative state was found to be stable in the gap.", "Counting from the valence-band top, the study from r²SCAN's energies, in the same gap, has (+1/0) shallow, about 0.028 eV from the conduction-band bottom by a hydrogen-like model.", "At a charge of +1, it has 3 Sc at 2.75 to 2.81 Å, where Se had 3 Sc at 2.62 Å.", "In HSE06 some of the charge is in a band at a charge of 0, so that state is left out.", "At a charge of −1 the extra electrons spread widely from each of the search's usual starting structures that settled in PBEsol, whose conduction band lies too low. So four distorted starting structures were relaxed again at a k-point where that band lies 0.47 eV higher. None gave a settled structure with those electrons localised in the gap. A DX centre isn't ruled out.", "These further numbers aren't settled. A state at a charge of 0 isn't counted, since some of the charge is in a band. If it is counted, then by HSE06's own states, at +1 and 0, (+1/0) lies 0.05 eV inside the conduction band. The energy of so spread an electron depends on the cell. At its one k-point, the perfect crystal's lowest empty level lies 0.28 eV above the conduction-band bottom, and the electron gains up to 0.09 eV by exchange with itself.", "The remaining notes are on the crystal's structure and ground state.", "At its size, the gap in r²SCAN is typically 20 to 40% too narrow, by our tests, and can be under half the real one."], "on_the_method": {"known_error": "Twenty donors' levels were 0.13 eV from measured ones on average, but the eight deeper than 0.1 eV were 0.3 off and the worst 1.2."}}, "run_times": {"this_property": ["Our DFT code, r²SCAN single point (20 atoms, 24 k-points): 44 s on 4 vCPUs (Intel Xeon).", "Our DFT code, HSE06 single point (20 atoms, 48 k-points): 3.9 min on 32 vCPUs (Intel Xeon).", "Our DFT code, r²SCAN single point with band energies (20 atoms, 48 k-points, bands at 4 k-points): 11 s on 16 vCPUs (AMD EPYC).", "Our DFT code, r²SCAN DFPT Γ-point phonons, permittivity and Born charges with their ground state (20 atoms, 90 k-points, further k-points of its own for the field's response): 5.5 min on 16 vCPUs (AMD EPYC).", "pydefect, finite-size charge corrections, 12 runs: 2 to 3 s each on 4 vCPUs, summing to 28 s.", "Its runs, timed or not, include those on the perfect crystal, and the semilocal search for the defect's structures."]}}